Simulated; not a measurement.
{"formula": "C11H10Cl2N4OZn", "space_group": "Fdd2", "property": "large polarons", "method": {"name": "r²SCAN+rVV10, by Fröhlich's model and Feynman's solution of it, from the band masses, the Born charges and the vibrations at Γ, with the response to a field in r²SCAN", "program": "dft", "known_error": "In our tests on six simple semiconductors and halides, the electrons' coupling lay within 20% of the value that follows from measurements in five (listed by Devreese, arXiv:cond-mat/0004497) and was half of it in CuCl (whose measured phonon we took from memory), and holes, edges of d or f bands and compounds of Pb, Bi or Po weren't tested."}, "notes": ["Masses are in electron masses, at the polar phonons' energy from each band edge, and α is the Fröhlich coupling. The model leaves out short-range forces, which can trap a carrier whatever its α.", "Here k is in the reciprocal vectors of the cell that is given.", "The remaining notes are on the crystal's structure and ground state.", "The gap in r²SCAN+rVV10 is typically 20 to 30% too narrow, by our tests."], "caution": "Some of these results are doubtful; see the notes after them.", "values": {"electron_frohlich_coupling": 9.16, "electron_polaron_binding_meV": null, "electron_polaron_mass_m_e": null, "hole_frohlich_coupling": null, "hole_polaron_binding_meV": null, "hole_polaron_mass_m_e": null, "mean_longitudinal_polar_phonon_meV": 29}, "structure": {"cell": {"a": 9.725, "b": 17.949, "c": 15.838}, "sites": [["Zn", "8a", 0, 0, 0.0029], ["C", "8a", 0, 0, 0.3195], ["C", "16b", 0.0165, 0.3806, 0.0334], ["C", "16b", 0.0312, 0.1881, 0.5616], ["C", "16b", 0.0355, 0.2781, 0.1293], ["C", "16b", 0.0656, 0.1284, 0.8937], ["C", "16b", 0.1254, 0.4142, 0.0753], ["O", "8a", 0, 0, 0.3967], ["N", "16b", 0.1073, 0.4727, 0.7723], ["N", "16b", 0.1097, 0.0611, 0.9192], ["H", "16b", 0.0186, 0.3475, 0.4294], ["H", "16b", 0.0046, 0.2236, 0.1518], ["H", "16b", 0.0311, 0.0919, 0.48], ["H", "16b", 0.0897, 0.4577, 0.7112], ["H", "16b", 0.0866, 0.2182, 0.8058], ["Cl", "16b", 0.1165, 0.172, 0.3247]], "relaxed_in": "r²SCAN+rVV10", "starting_structure": "a measured one from the Crystallography Open Database"}, "ground_state": {"method": "r²SCAN+rVV10", "program": "dft", "energy_above_hull_meV_per_atom": 191, "magnetic_order": "none"}, "notes_on_the_results": {"notes": ["ε∞ is 2.74 and ε₀ is 3.89, and 1/ε∞ − 1/ε₀, as a mean over directions, is 0.107. The longitudinal polar modes that screen most lie between 7 and 159 meV. One mean stands for them only roughly.", "Electrons, at Γ: the conductivity mass is 10, and α uses ⟨√m⟩² = 12. Summed over the polar modes, α is 9.16, and with a mean phonon of 28 meV the length √(ħ/2mω) is 3.4 Å. The polaron is bound by 331 meV, and its mass is 1400. With the band's anisotropy, the coupling adds to the polaron's mass, to first order, as α = 13.15 would in a round band. By direction and band, the masses run from about 3.9 to 61 or more, so one mass stands for them only roughly. The polaron's binding and mass count as no value, since so strongly coupled a carrier may well trap itself and hop, which a large polaron's model doesn't describe. Many carriers would lie further from the edge than the band was followed, so the conductivity mass and the polaron's mass are rough.", "Holes, at the zone-boundary point k = (0, 1, 1): by our interpolation, one of their bands is flat, or curves the other way, in some direction, so no mass is given, and the model isn't applied.", "Each band within 0.12 eV of an edge is calculated out to 0.4 Å⁻¹ from it, and interpolated smoothly between the calculated directions. The conductivity mass is from the carriers' mean squared speed in those bands, by Boltzmann's weights. Their kT is set to two fifths of the phonons' energy, so that a parabolic band's current would be carried at that energy.", "For the coupling and the range of masses, a band is taken as a parabola in each direction, which understates α and the polaron's mass where it flattens further out. Where it doesn't reach the phonons' energy, the parabola is fitted where it comes nearest to that, and is rough. In the coupling, a split-off band counts by its Boltzmann factor at 300 K, or is left out if it's over 0.04 eV away and flat in some direction. A polaron's mass is the conductivity mass times the factor that Feynman's whole solution gives for the ellipsoid that best fits its band.", "The lowest vibration at Γ, at 34 cm⁻¹, is too near zero to tell whether the crystal would distort."]}, "run_times": {"this_property": ["r²SCAN+rVV10 finite-difference Γ-point phonons with their ground state (58 atoms, 16 k-points): 32 min on 16 vCPUs (Intel Xeon).", "r²SCAN DFPT permittivity and Born charges with their ground state (58 atoms, 16 k-points, further k-points of its own for the field's response): 38 s on 16 vCPUs (Intel Xeon).", "r²SCAN+rVV10 single point with band energies, 6 runs (58 atoms, 16 k-points): from 13 s (bands at 17 k-points) to 72 s (bands at 56 k-points) on 16 vCPUs, summing to 3.8 min.", "Together these used 9.6 vCPU-hours."]}}